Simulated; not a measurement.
{"formula": "Ag3In", "space_group": "C2/m", "property": "relaxed structure and formation energy", "method": {"name": "r²SCAN", "program": "dft", "known_error": "On alloys and other crystals with few anions or none in our tests, it missed measured formation enthalpies by 0.05 eV per atom and volumes by 1.5% on average. Its competing phases and elements may have used any of our builds. Put on one zero, their energies agreed within 0.13 meV per atom in nine of ten, but about one magnetic run in fifty ended in another state."}, "notes": ["A learned potential took the relaxation's first steps, and DFT finished it. No distortion of lower symmetry was looked for, except any that an order of spins or orbitals brings, so the crystal may be unstable against one.", "The hull is built from a list of measured and predicted phases of these elements, in the same method. Most of those were relaxed by a learned potential and then loosely by DFT, which in a few left the potential's cell as it was.", "In our tests the cohesive energies of 22 transition metals missed by 0.4 eV per atom on average, and a compound carries its elements' errors in proportion.", "The states at the Fermi level are averaged over about 0.1 eV.", "A label such as Ag1 counts that element's sites, in the structure's order.", "The formation energy is relative to fcc Ag and tetragonal In."], "caution": "Some of these results are doubtful; see the notes after them.", "structure": {"cell": {"a": 9.812, "b": 3.068, "c": 5.018, "beta": 102.37}, "sites": [["Ag", "2a", 0, 0, 0], ["Ag", "4i", 0.2512, 0, 0.7535], ["In", "2d", 0, 0.5, 0.5]], "relaxed_in": "r²SCAN", "before_relaxation": {"source": "a calculated one from the Alexandria database", "space_group": "C2/m", "cell": {"a": 9.997, "b": 3.127, "c": 5.03, "beta": 103.78}, "sites": [["Ag", "2a", 0, 0, 0], ["Ag", "4i", 0.2512, 0, 0.7531], ["In", "2d", 0, 0.5, 0.5]]}}, "values": {"formation_energy_eV_per_atom": -0.029, "energy_above_hull_meV_per_atom": 25, "cohesive_energy_eV_per_atom": 2.78, "band_gap_eV": 0.0, "states_at_fermi_level_per_eV_per_atom": 0.27, "unenhanced_sommerfeld_coefficient_mJ_per_K2_per_mol_of_atoms": 0.63, "density_g_per_cm3": 9.87, "volume_Å3_per_atom": 18.44, "magnetic_order": "none", "dimensions_of_bonding": 3, "is_polar": false, "nearest_neighbours_Å": {"Ag–Ag": 2.92, "Ag–In": 2.94}, "neighbours": {"Ag1": "8 Ag (4 at 2.92, 2 at 2.99 and 2 at 3.07 Å) and 4 In at 2.94 Å [cuboctahedron]", "Ag2": "9 Ag at 2.92 to 3.07 Å and 3 In (2 at 2.95 and 1 at 2.98 Å) [cuboctahedron]", "In": "10 Ag (4 at 2.94, 4 at 2.95 and 2 at 2.98 Å) and 2 In at 3.07 Å [cuboctahedron]"}, "lowest_mixture_of_other_formulas": [{"formula": "Ag10In3", "space_group": "P6_3/m", "share_of_atoms": 0.956, "formation_energy_eV_per_atom": -0.051, "structure_is_by_analogy": true}, {"formula": "AgIn2", "space_group": "Fm-3m", "share_of_atoms": 0.044, "formation_energy_eV_per_atom": -0.066, "structure_is_by_analogy": true}], "energy_above_that_mixture_meV_per_atom": 23}, "measured": ["Measured on InAg3 (Pm-3m): volume 17.79 Å³/atom (diffraction)."], "notes_on_the_results": {"notes": ["The crystal lies 25 meV per atom above another structure of this formula, one built by analogy with a form of Au₃In, in space group Pmmn. That structure has a formation energy of −0.054 eV per atom and 18.3 Å³ per atom, and is listed with 8 atoms in its primitive cell. On its own mesh of k-points, that structure's gap is zero in r²SCAN.", "The AgIn₂ in the mixture lies 19 meV per atom below a measured form, which is in space group I4/mcm (COD 1509415).", "Another structure of this formula, a measured one (COD 1510013) in space group Pm-3m, lies 12 meV per atom below the crystal.", "No lower state came from starting with parallel spins."]}, "run_times": {"relaxation_and_ground_state": ["The learned potential PET-MAD, first guess at the structure, which DFT may not use (4 atoms): 9 s on 4 vCPUs (AMD EPYC).", "r²SCAN single point, 4 runs (4 atoms): from 8 s (432 k-points, light settings) to 18 s (432 k-points, spin-polarised, light settings) on 4 vCPUs (Intel Xeon), summing to 53 s.", "r²SCAN relaxation, 2 runs (4 atoms): 4 s (576 k-points, 6 steps) and 60 s (3,234 k-points, 8 steps) on 16 vCPUs.", "r²SCAN single point with band energies (4 atoms, 640 k-points, bands at 886 k-points): 5 s on 16 vCPUs (AMD EPYC).", "Together these used 23 vCPU-minutes."]}}